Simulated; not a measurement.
{"formula": "KVO2(HPO4)", "space_group": "Pbca", "property": "effective masses", "method": {"name": "r²SCAN without spin–orbit coupling or phonons, as the bare bands' conductivity masses, averaged over each edge's carriers at 300 K", "program": "The DFT code and BoltzTraP2 26.3.1"}, "notes": ["A carrier's mass is the harmonic mean over directions.", "The distance to the next band is the least at one k-point, among the states within 0.1 eV of the edge.", "Values are capped at 50 mₑ. A heavier mass is only rough, and the interpolation's noise can make it far too light.", "The remaining notes are on the crystal's structure and ground state.", "In a chromate or an alkali metal's vanadate, the gap in r²SCAN can be too wide, as four were by 15 to 23% in our tests."], "caution": "Some of these results are doubtful; see the notes after them.", "values": {"electron_mass_mₑ": 5.6, "electron_masses_by_direction_mₑ": {"along a": 1.9, "along c": "over 50", "along b": "over 50"}, "electron_density_of_states_mass_mₑ": 14, "effective_density_of_conduction_states_at_300_K_per_cm3": 1.4e+21, "conduction_bottom_at": "Γ", "distance_to_the_next_conduction_band_eV": 0.0, "hole_mass_mₑ": 9.6, "hole_masses_by_direction_mₑ": {"along b": 4.8, "along a": 13, "along c": 38}, "hole_density_of_states_mass_mₑ": 9.8, "effective_density_of_valence_states_at_300_K_per_cm3": 7.7e+20, "valence_top_at": "Γ", "distance_to_the_next_valence_band_eV": 0.0}, "structure": {"cell": {"a": 6.69, "b": 9.189, "c": 16.92}, "sites": [["K", "8c", 0.2297, 0.187, 0.1053], ["V", "8c", 0.0209, 0.5502, 0.7597], ["H", "8c", 0.2089, 0.1019, 0.4578], ["P", "8c", 0.1978, 0.1115, 0.9068], ["O", "8c", 0.0301, 0.1199, 0.2771], ["O", "8c", 0.0356, 0.0451, 0.8528], ["O", "8c", 0.1076, 0.634, 0.8581], ["O", "8c", 0.1276, 0.2477, 0.9471], ["O", "8c", 0.2227, 0.106, 0.7229], ["O", "8c", 0.2424, 0.5011, 0.474]], "relaxed_in": "r²SCAN", "starting_structure": "a calculated one from the Materials Project"}, "ground_state": {"method": "r²SCAN", "program": "dft", "energy_above_hull_meV_per_atom": 0, "magnetic_order": "none"}, "notes_on_the_results": {"notes": ["Electrons, whose edge lies at Γ: 1.89 mₑ along a, 1100 along c and 1100 along b, with a harmonic mean of 5.64. Their density-of-states mass, with all bands and valleys, is 14.4 mₑ. Two bands meet at the edge, to within 5 meV."], "on_the_method": {"known_error": "We have no test on bands as narrow as its electrons' and holes', whose masses depend strongly on the functional, and whose real carriers often hop as small polarons."}}, "run_times": {"this_property": ["r²SCAN single point with band energies, 6 runs (80 atoms, 12 k-points): from 14 s (bands at 1 k-point) to 3.4 min (bands at 320 k-points) on 16 vCPUs, summing to 10 min.", "BoltzTraP2, band interpolation and Boltzmann transport (80 atoms, 24 bands, 228 irreducible k-points): 5 s on 4 vCPUs (Intel Xeon).", "Together these used 2.7 vCPU-hours."]}}